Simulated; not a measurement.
{"formula": "Sr2NiPt4Sb3", "space_group": "P-4m2", "property": "magnetic ground state among collinear orders", "method": {"name": "r²SCAN", "program": "dft", "known_error": "On metals of V to Ni other than oxides and halides in our tests, it told rightly whether a magnet has a net moment or is an antiferromagnet in 82 of 96, made strong magnets' net moments 14% too large on average, and gave moments to 13 of 22 that have no magnetic order. Its competing phases and elements may have used any of our builds. Put on one zero, their energies agreed within 0.13 meV per atom in nine of ten, but about one magnetic run in fifty ended in another state."}, "notes": ["The moments are spins alone, and a site's is that within a sphere whose radius is about 0.4 of its atom's shortest bond.", "A label such as Pt3 counts that element's sites, in the structure's order.", "The values with spin–orbit coupling rest on a further run, with no atom moved and the spins started along c. All the others leave it out.", "Moments that are too large can reverse the polarisation's sign, as they do in iron.", "In our tests r²SCAN made most magnetic metals' net moments too large, a few by over half. A weak moment can be several times too large, and even a large one may not be real."], "caution": "Some of these results are doubtful; see the notes after them.", "values": {"magnetic_order": "ferromagnetic", "kind_of_order_is_decided_in_this_method": false, "net_moment_μB_per_formula_unit": 1.04, "magnetisation_T": 0.055, "site_moments_μB": {"Ni": 0.93, "Pt3": 0.07}, "spin_polarisation_at_fermi_level_percent": -26, "with_spin_orbit": {"sizes_of_spin_moments_μB": {"Ni": 0.9}, "net_spin_moment_μB_per_formula_unit": 0.92}, "without_it_on_the_same_k_points": {"sizes_of_spin_moments_μB": {"Ni": 0.91}, "net_spin_moment_μB_per_formula_unit": 0.93}, "list_of_orders": [{"order": "spins opposed in half of the Ni–Ni pairs at 4.58 Å and all at 10.46 Å", "energy_meV_per_magnetic_atom": -9.7}, {"order": "spins opposed in half of the Ni–Ni pairs at 4.58 Å and none at 10.46 Å", "energy_meV_per_magnetic_atom": -7.5}, {"order": "spins opposed in none of the Ni–Ni pairs at 4.58 Å and all at 10.46 Å", "energy_meV_per_magnetic_atom": -3.4}, {"order": "spins opposed in half of the Ni–Ni pairs at 4.58 Å and half at 10.46 Å", "energy_meV_per_magnetic_atom": -1.7}, {"order": "parallel spins", "energy_meV_per_magnetic_atom": 0}, {"order": "spins opposed in all of the Ni–Ni pairs at 4.58 Å and none at 10.46 Å", "energy_meV_per_magnetic_atom": 26}]}, "structure": {"cell": {"a": 4.593, "c": 10.422}, "sites": [["Sr", "2g", 0, 0.5, 0.245], ["Ni", "1a", 0, 0, 0], ["Pt", "1c", 0.5, 0.5, 0.5], ["Pt", "1d", 0, 0, 0.5], ["Pt", "2g", 0, 0.5, 0.883], ["Sb", "1b", 0.5, 0.5, 0], ["Sb", "2g", 0, 0.5, 0.6321]], "relaxed_in": "r²SCAN", "starting_structure": "a calculated one from the Alexandria database"}, "ground_state": {"method": "r²SCAN", "program": "dft", "energy_above_hull_meV_per_atom": 37}, "notes_on_the_results": {"notes": ["By their coarse meshes of k-points, the list's energies can be several meV off.", "The polarisation is averaged over about 0.1 eV, and is negative since it favours the minority spin.", "The magnetic order is undecided, since the lowest states are too close to rank with confidence. One of them has opposed spins and no net moment, and the values are for another.", "This is the lowest state found from eight collinear starts. The list's distances and energies, per Ni, are from rougher runs with fewer k-points, on the structure to which parallel spins first relaxed. With the two compared states relaxed and with the full k-points, the best other state lies 1.8 meV per Ni higher. The list leaves out further states, from +43 up.", "Parallel spins gain 18.5 meV per Ni by a distortion that changes the crystal's symmetry, to which an opposed order led, and the comparison allows for that.", "A distortion to a lower symmetry shifts atoms by up to 0.04 Å, which is averaged out in the structure that is given."]}}